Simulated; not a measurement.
{"formula": "Y3CuSe6", "space_group": "P2_1/m", "property": "relaxed structure and formation energy", "method": {"name": "r²SCAN", "program": "dft", "known_error": "On compounds other than oxides and halides in our tests, it missed measured formation enthalpies by 0.06 eV per atom and volumes by 1.6% on average. Its competing phases and elements may have used any of our builds. Put on one zero, their energies agreed within 0.13 meV per atom in nine of ten, but about one magnetic run in fifty ended in another state."}, "notes": ["A learned potential took the relaxation's first steps, and DFT finished it. No distortion of lower symmetry was looked for, except any that an order of spins or orbitals brings, so the crystal may be unstable against one.", "The hull is built from a list of measured and predicted phases of these elements, in the same method. Most of those were relaxed by a learned potential and then loosely by DFT, which in a few left the potential's cell as it was.", "In our tests the cohesive energies of 22 transition metals missed by 0.4 eV per atom on average, and a compound carries its elements' errors in proportion.", "A label such as Y1 counts that element's sites, in the structure's order.", "The formation energy is relative to hcp Y (ferromagnetic in r²SCAN, unlike the real metal; the moments lower that metal by about 40 meV per Y atom), fcc Cu and trigonal Se.", "r²SCAN puts Cu's and Ag's filled d levels too high, so such a compound's gap is typically 0.6 to 1.1 eV too narrow, and can close."], "structure": {"cell": {"a": 7.098, "b": 16.886, "c": 7.752, "beta": 90.57}, "sites": [["Y", "2e", 0.2336, 0.25, 0.0572], ["Y", "2e", 0.7623, 0.25, 0.5566], ["Y", "4f", 0.2544, 0.0876, 0.4423], ["Y", "4f", 0.2706, 0.5919, 0.0574], ["Cu", "4f", 0.1076, 0.0294, 0.7981], ["Se", "2e", 0.1128, 0.25, 0.399], ["Se", "2e", 0.8768, 0.25, 0.9015], ["Se", "4f", 0.1055, 0.083, 0.0936], ["Se", "4f", 0.1159, 0.5815, 0.4025], ["Se", "4f", 0.4223, 0.1761, 0.7468], ["Se", "4f", 0.4322, 0, 0.7489], ["Se", "4f", 0.4327, 0.6751, 0.7492]], "relaxed_in": "r²SCAN", "before_relaxation": {"source": "a guess, made by putting other elements into another crystal's structure, and relaxing or resizing it with learned potentials", "space_group": "P2_1/m", "cell": {"a": 7.072, "b": 16.98, "c": 7.761, "beta": 90.51}, "sites": [["Y", "2e", 0.23, 0.25, 0.0533], ["Y", "2e", 0.7622, 0.25, 0.5532], ["Y", "4f", 0.2533, 0.0876, 0.4439], ["Y", "4f", 0.2739, 0.5929, 0.0554], ["Cu", "4f", 0.1067, 0.0279, 0.803], ["Se", "2e", 0.1108, 0.25, 0.3959], ["Se", "2e", 0.874, 0.25, 0.8987], ["Se", "4f", 0.1027, 0.0841, 0.0955], ["Se", "4f", 0.1156, 0.5811, 0.3994], ["Se", "4f", 0.4225, 0.1767, 0.7433], ["Se", "4f", 0.4332, 0.0001, 0.7494], ["Se", "4f", 0.436, 0.6758, 0.7506]]}}, "values": {"formation_energy_eV_per_atom": -1.668, "energy_above_hull_meV_per_atom": 22, "cohesive_energy_eV_per_atom": 4.81, "band_gap_eV": 0.92, "gap_is_direct": true, "least_direct_gap_eV": 0.92, "density_g_per_cm3": 5.75, "volume_Å3_per_atom": 23.23, "magnetic_order": "none", "dimensions_of_bonding": 3, "is_polar": false, "nearest_neighbours_Å": {"Cu–Se": 2.38, "Se–Se": 2.5, "Y–Se": 2.78}, "neighbours": {"Y1 and Y2": "8 Se at 2.78 to 3.10 Å", "Y3": "8 Se at 2.89 to 3.07 Å and 1 Cu at 3.12 Å", "Y4": "8 Se at 2.89 to 3.19 Å and 2 Cu at 3.09 and 3.10 Å", "Cu": "5 Se (4 at 2.38 to 2.57 and 1 at 3.36 Å) and 3 Y (1 at 3.09, 1 at 3.10 and 1 at 3.12 Å) [1 more Se at 3.59 Å]", "Se1": "4 Y (1 at 2.78, 1 at 2.79 and 2 at 2.94 Å)", "Se2": "4 Y (2 at 2.79 and 2 at 2.89 Å)", "Se3": "2 Cu at 2.46 and 2.57 Å (92° apart) and 4 Y at 2.89 to 3.19 Å", "Se4": "1 Cu at 2.38 Å and 4 Y at 2.90 to 3.03 Å", "Se5": "2 Se at 2.50 and 2.97 Å, 4 Y (1 at 3.00, 2 at 3.03 and 1 at 3.10 Å) and 1 Cu at 3.36 Å", "Se6": "1 Cu at 2.39 Å, 2 Se at 2.96 and 2.97 Å and 4 Y at 3.01 to 3.08 Å", "Se7": "2 Se at 2.53 and 2.96 Å and 4 Y (2 at 3.01 and 2 at 3.06 Å)"}, "shortest_distances_of_other_pairs_Å": {"Cu–Cu": 3.63}, "lowest_mixture_of_other_formulas": [{"formula": "Y2Se3", "space_group": "Fddd", "share_of_atoms": 0.75, "formation_energy_eV_per_atom": -2.198, "structure_is_from": "the Materials Project"}, {"formula": "CuSe", "space_group": "P-3m1", "share_of_atoms": 0.2, "formation_energy_eV_per_atom": -0.203, "structure_is_from": "our own calculations"}, {"formula": "Se", "share_of_atoms": 0.05}], "energy_above_that_mixture_meV_per_atom": 22}, "notes_on_the_results": {"notes": ["Through its 8 Se, each Y shares faces with 2 Y and 0 to 2 Cu, edges with 6 Y and 0 to 2 Cu, and corners with 6 Y and 0 to 4 Cu. Through its 5 Se, Cu shares faces with 3 Y, edges with 3 Y and 1 Cu, and corners with 5 Y.", "Another structure of this formula, one built by analogy with a form of Sm₃CuSe₆, in space group Pca2_1, lies 2 meV per atom above the crystal, which counts as a tie, and has nearly the same volume.", "The relaxed crystal is itself among the listed phases, one built by analogy with a form of Sm₃CuSe₆.", "No moments survive from a start with parallel spins.", "The band gap is direct, at Γ."]}, "run_times": {"relaxation_and_ground_state": ["The learned potential PET-MAD, first guess at the structure, which DFT may not use (40 atoms): 13 s on 4 vCPUs (AMD EPYC).", "r²SCAN single point, 3 runs (40 atoms): from 27 s (12 k-points, spin-polarised) to 46 s (48 k-points) on 16 vCPUs (Intel Xeon), summing to 1.9 min.", "r²SCAN relaxation, 2 runs (40 atoms): 61 s (24 k-points, 6 steps) and 92 s (48 k-points, 8 steps) on 16 vCPUs (Intel Xeon).", "r²SCAN single point with band energies, 2 runs (40 atoms, 24 k-points): 59 s (bands at 52 k-points) and 67 s (bands at 25 k-points) on 16 vCPUs (Intel Xeon).", "Together these used 1.8 vCPU-hours."]}}